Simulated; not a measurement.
{"formula": "Cs4NaNp3Se8", "space_group": "R-3m", "property": "magnetic ground state among collinear orders", "method": {"name": "r²SCAN+rVV10", "program": "dft", "known_error": "On compounds of Ce, Yb and the actinides in our tests, it told rightly whether a magnet has a net moment or is an antiferromagnet in 29 of 41, and gave moments to 30 of 43 that have no magnetic order."}, "notes": ["The moments are spins alone, and a site's is that within a sphere whose radius is about 0.4 of its atom's shortest bond.", "A label such as Se1 counts that element's sites, in the structure's order.", "The values with spin–orbit coupling rest on a further run, with no atom moved and the spins started along c. All the others leave it out. A small change in an actinide's spin doesn't show that the coupling matters little.", "The polarisation is averaged over about 0.1 eV.", "A partly filled 5f shell has several states in r²SCAN, and a calculation can end in one that is up to 0.1 eV per atom above the lowest, with another gap and another ranking of the magnetic orders.", "The moments on neptunium are the spins alone, without the orbital moment, which opposes the spin and is usually as large or larger. The real moments on neptunium, and their order, may be quite different, or they may vanish.", "r²SCAN+rVV10 can give a metal moments that are too large, or that the real one lacks, and can choose the wrong order."], "caution": "Some of these results are doubtful; see the notes after them.", "values": {"magnetic_order": "ferromagnetic", "kind_of_order_is_decided_in_this_method": false, "net_moment_μB_per_formula_unit": 10.0, "magnetisation_T": 0.22, "site_moments_μB": {"Np": [3.4, 3.13], "Se1": -0.06, "Se2": -0.08}, "spin_polarisation_at_fermi_level_percent": 100, "whole_band_gap_of_the_insulating_spin_eV": 2.26, "with_spin_orbit": {"sizes_of_spin_moments_μB": {"Np": 3.16}, "net_spin_moment_μB_per_formula_unit": 9.62}, "without_it_on_the_same_k_points": {"sizes_of_spin_moments_μB": {"Np": {"from": 3.13, "to": 3.4}}, "net_spin_moment_μB_per_formula_unit": 10.0}, "list_of_orders_from_another_structure_or_filling": [{"order": "spins opposed in 2/3 of the Np–Np pairs at 4.30 Å and 2/3 at 8.63 Å", "energy_meV_per_magnetic_atom": -74}, {"order": "spins opposed in 2/3 of the Np–Np pairs at 4.30 Å and 1/3 at 8.63 Å", "energy_meV_per_magnetic_atom": -55}, {"order": "spins opposed in none of the Np–Np pairs at 4.30 Å and all at 8.63 Å", "energy_meV_per_magnetic_atom": -26}, {"order": "parallel spins", "energy_meV_per_magnetic_atom": 0}]}, "structure": {"cell": {"a": 8.594, "c": 24.824}, "sites": [["Cs", "3a", 0, 0, 0], ["Cs", "9e", 0.5, 0, 0], ["Na", "3b", 0, 0, 0.5], ["Np", "9d", 0.5, 0, 0.5], ["Se", "6c", 0, 0, 0.2297], ["Se", "18h", 0.1584, 0.8416, 0.105]], "relaxed_in": "r²SCAN+rVV10", "starting_structure": "a calculated one from the Alexandria database"}, "ground_state": {"method": "r²SCAN+rVV10", "program": "dft", "energy_above_hull_meV_per_atom": 18}, "notes_on_the_results": {"notes": ["By their coarse meshes of k-points, the list's energies can be several meV off.", "The magnetic order is undecided, since an order that lay near or below parallel spins in rougher runs has no final run on this structure. The values are for the lowest that has one.", "This is the lowest state found from four collinear starts. The list's distances and energies, per Np, are from rougher runs with fewer k-points, on the structure to which parallel spins first relaxed. With the two compared states relaxed and with the full k-points, the best other state lies 33 meV per Np higher.", "Parallel spins gain 105 meV per Np by a distortion that changes the crystal's symmetry, to which an opposed order led. Much of that gain may come from another filling of the f orbitals, and not from the atoms' moves.", "A distortion to a lower symmetry shifts atoms by up to 0.04 Å, which is averaged out in the structure that is given. Before that averaging, 2/3 of Np has 6 Se (2 at 2.87, 2 at 2.90 and 2 at 2.94 Å) and 1/3 has 6 Se (4 at 2.83 and 2 at 2.92 Å).", "Another order, which lay 26 meV per Np below parallel spins in the rougher runs, has no final run on this state's structure. So their lead may be smaller.", "The list is from before parallel spins gained 105 meV per Np, so its differences hold much of that gain, and aren't couplings of the spins.", "It is a half-metal, with its gap in the minority spin. r²SCAN puts the filled 5f levels of neptunium too high and the empty ones too low, which can close a gap, and then makes its magnetic order and spin polarisation unreliable."]}}